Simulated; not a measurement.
{"material": "amorphous Si₁₂Sb₁₁Te₇₇", "family": "chalcogenide glasses", "design": {"Ge": 0, "As": 0, "Sb": 11, "Si": 12, "Ga": 0, "chalcogens": {"Te": 100}}, "nominal_atomic_percent": {"Si": 12, "Sb": 11, "Te": 77.0}, "method": "One small cell of this glass, which a learned potential quenched from the melt. r²SCAN-D3 in the DFT code relaxed the atoms without spin, in a cell whose volume the potential had set, and HSE06 was run on the result. A gap lies between a cell's highest filled and lowest empty levels at Γ. The gap without tail states leaves about four orbitals per hundred atoms out of each band. The formation energy is from the elements' crystals, with no correction. The quench is many orders of magnitude faster than any real melt's, and the glass has no hydrogen or pores, so a deposited film may be denser or lighter. This composition may crystallise or unmix when it is really melted. In tests r²SCAN-D3 lowered the potential's resting cells by 20 to 75 meV/atom, so the potential's structures are approximate. No glass with Sb and without Ge was compared with measurements. In such selenides this potential has given Sb four Se at 2.72 Å, where measured Ge–Ga–Sb–Se glasses have three at 2.58 Å, so this network may be its artefact.", "check_against_measurements": "None of these values has been checked against measurements.", "atoms_in_the_cell": {"Sb": 8, "Si": 10, "Te": 61}, "shows_crystalline_order": false, "formation_energy_ev_per_atom": 0.034, "r2scan_gap_ev": 0.537, "r2scan_gap_without_tail_states_ev": 1.066, "hse06_gap_ev": 0.82, "hse06_gap_without_tail_states_ev": 1.402, "relaxation": {"converged": true, "steps": 23, "energy_change_ev": -3.661, "largest_force_left_ev_per_angstrom": 0.046}, "structure_from_the_learned_potential": {"cubic_cell_side_angstrom": 14.135, "positions_angstrom": {"Sb": [[13.998, 2.223, 6.483], [9.506, 6.607, 3.8], [7.125, 11.122, 11.366], [14.011, 12.319, 7.741], [4.133, 7.156, 3.01], [6.481, 7.224, 9.341], [5.025, 4.944, 13.293], [0.586, 4.995, 10.423]], "Si": [[2.888, 7.356, 9.203], [9.02, 13.508, 2.77], [9.583, 8.206, 10.776], [7.711, 3.086, 8.992], [2.029, 4.06, 4.139], [12.123, 6.456, 12.772], [12.377, 4.029, 3.811], [2.314, 10.819, 9.762], [3.693, 12.687, 9.782], [10.948, 1.158, 9.498]], "Te": [[12.432, 6.047, 2.232], [9.074, 11.503, 1.233], [2.677, 13.904, 4.44], [3.821, 13.673, 12.103], [0.719, 13.506, 0.842], [10.024, 3.134, 3.597], [2.971, 3.259, 0.228], [13.539, 12.573, 4.758], [0.181, 11.597, 10.735], [5.147, 11.565, 13.331], [8.334, 13.645, 11.638], [8.607, 8.957, 8.551], [7.103, 1.382, 0.103], [10.338, 12.856, 9.779], [3.458, 9.962, 3.252], [6.543, 10.496, 2.394], [10.841, 10.112, 11.897], [0.208, 2.531, 3.095], [6.778, 0.58, 2.708], [11.432, 4.489, 0.068], [8.133, 7.009, 1.379], [11.205, 6.289, 10.419], [11.405, 8.513, 14.088], [9.256, 12.736, 5.169], [4.401, 7.905, 7.265], [4.311, 3.648, 3.029], [1.566, 2.332, 12.01], [3.452, 5.093, 10.168], [10.709, 9.192, 3.902], [12.462, 8.555, 5.934], [6.066, 1.359, 5.958], [4.978, 12.859, 5.583], [5.898, 11.871, 8.901], [7.261, 10.241, 5.057], [7.987, 3.425, 11.436], [7.909, 5.296, 7.813], [1.462, 6.48, 3.727], [7.607, 7.453, 12.147], [0.739, 9.816, 2.578], [11.645, 0.219, 5.639], [12.61, 4.661, 6.235], [13.41, 1.648, 9.258], [6.15, 4.312, 5.24], [10.638, 2.373, 11.735], [3.386, 13.673, 1.784], [3.392, 8.983, 11.106], [13.279, 0.85, 12.68], [2.519, 0.134, 8.269], [11.423, 12.899, 14.061], [3.936, 7.327, 0.215], [10.861, 0.855, 1.839], [0.502, 6.533, 12.769], [1.906, 10.388, 7.3], [0.812, 10.865, 14.124], [2.394, 3.643, 6.582], [0.48, 7.266, 8.565], [11.735, 10.484, 7.763], [9.555, 2.021, 7.614], [5.528, 1.887, 8.649], [7.23, 4.338, 0.991], [6.974, 7.342, 5.091]]}}, "structure_relaxed_by_dft": {"cubic_cell_side_angstrom": 14.135, "positions_angstrom": {"Sb": [[13.563, 2.36, 6.17], [10.0, 6.518, 3.14], [7.576, 10.902, 11.863], [0.216, 12.811, 8.501], [3.987, 7.027, 3.038], [5.87, 8.519, 9.065], [4.835, 5.117, 13.189], [0.475, 5.049, 10.784]], "Si": [[2.645, 6.972, 8.861], [9.056, 13.551, 2.549], [9.509, 7.801, 10.335], [7.667, 3.415, 9.411], [2.019, 3.889, 4.186], [12.21, 6.714, 12.658], [12.445, 4.096, 3.566], [2.314, 10.649, 9.977], [3.839, 12.438, 10.118], [11.033, 1.846, 9.49]], "Te": [[12.729, 6.177, 2.078], [8.729, 11.358, 1.213], [3.084, 13.462, 4.917], [4.145, 13.484, 12.392], [0.891, 13.429, 1.243], [10.254, 2.956, 3.315], [3.02, 3.174, 0.094], [13.725, 13.23, 5.543], [0.394, 11.45, 11.285], [5.095, 11.032, 13.275], [8.958, 13.732, 11.936], [8.847, 7.789, 7.867], [7.414, 2.141, 0.141], [10.115, 13.58, 9.297], [3.211, 9.738, 3.578], [6.225, 10.539, 2.257], [10.978, 9.807, 10.799], [0.243, 2.545, 2.936], [6.964, 0.816, 2.715], [12.025, 4.589, 14.038], [8.75, 6.797, 0.608], [11.103, 5.869, 10.525], [11.067, 8.832, 13.542], [9.479, 12.426, 4.812], [3.917, 7.93, 6.938], [4.315, 3.499, 3.186], [1.854, 2.037, 11.948], [3.177, 4.759, 10.001], [10.682, 9.319, 3.444], [12.319, 9.14, 5.671], [6.706, 1.195, 6.257], [5.628, 12.815, 5.753], [6.251, 11.619, 9.309], [6.662, 9.524, 4.829], [8.178, 3.822, 11.789], [6.382, 5.414, 8.534], [1.49, 6.338, 4.136], [7.398, 7.801, 11.749], [0.5, 9.777, 2.992], [11.137, 14.13, 6.19], [12.611, 5.165, 5.809], [13.485, 2.098, 9.012], [5.648, 4.435, 5.57], [11.069, 2.37, 12.004], [3.435, 13.815, 2.119], [3.458, 8.505, 10.814], [13.453, 0.875, 12.562], [2.782, 0.068, 8.662], [11.16, 12.739, 13.392], [3.842, 7.452, 0.258], [10.995, 0.647, 1.45], [0.508, 7.259, 12.662], [1.563, 10.484, 7.586], [0.609, 10.82, 0.39], [2.106, 3.075, 6.555], [0.189, 6.93, 8.641], [10.529, 10.064, 7.567], [9.775, 3.445, 7.993], [6.316, 1.325, 9.095], [6.824, 4.662, 1.201], [7.156, 6.655, 4.642]]}}, "run_times": ["a learned potential's quench at 0.5 K/ps in LAMMPS, 4 melts to a run, 4 runs (400 atoms): 3,813 to 3,825 s each on 4 vCPUs (Intel Xeon).", "a learned potential's quench of 6 small cells in LAMMPS (79 atoms): 218 s on 4 vCPUs (AMD EPYC).", "r²SCAN-D3 relaxation, 6 runs (79 to 81 atoms): 217 to 911 s each on 16 vCPUs (AMD EPYC, Intel Xeon).", "r²SCAN-D3 single point, 6 runs (79 to 81 atoms): 9 to 29 s each on 16 vCPUs (AMD EPYC, Intel Xeon).", "HSE06 single point, 6 runs (79 to 81 atoms): 29 to 92 s each on 16 vCPUs (AMD EPYC, Intel Xeon)."]}